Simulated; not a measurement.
{"formula": "Rb2AlHF4", "space_group": "P4/mmm", "property": "band gap", "method": {"name": "HSE06, without phonons or spin–orbit coupling, but for the values that name the coupling", "program": "dft"}, "notes": ["HSE06's band edges were sought on its k-mesh, at points where the ground state's bands lie at or near their edges, and where its own levels pointed to a narrower gap. So a place that symmetry doesn't fix is usually taken from those bands, and is only rough.", "Coordinates of k are in the reciprocal axes of the conventional cell."], "structure": {"cell": {"a": 6.259, "c": 3.618}, "sites": [["Rb", "2e", 0, 0.5, 0.5], ["Al", "1a", 0, 0, 0], ["H", "1b", 0, 0, 0.5], ["F", "4j", 0.2029, 0.2029, 0]], "relaxed_in": "r²SCAN", "starting_structure": "a calculated one, made by putting other elements into a structure from the Materials Project or the Crystallography Open Database and relaxing it with the learned potential PET-OMat"}, "values": {"band_gap_eV": 6.57, "gap_type": "indirect", "valence_top_at": "A", "conduction_bottom_at": "Γ", "least_direct_gap_eV": 7.26, "least_direct_gap_at": "near k = (0, 0, 0.2)", "band_gap_with_spin_orbit_eV": 6.57}, "ground_state": {"method": "r²SCAN", "program": "dft", "energy_above_hull_meV_per_atom": 21, "band_gap_eV": 5.83, "magnetic_order": "none"}, "notes_on_the_results": {"notes": ["Spin–orbit coupling doesn't change the gap in r²SCAN on this structure, and so is taken not to change HSE06's."], "on_the_method": {"known_error": "In our tests on 19 halides to which it gave over 6 eV, HSE06 was 2 eV narrower than the measured gap on average."}}, "run_times": {"this_property": ["HSE06 single point with band energies (8 atoms, 45 k-points, bands at 5 k-points): 11 s on 16 vCPUs (Intel Xeon).", "r²SCAN+SOC single point with band energies (8 atoms, 72 k-points, with a search for the band edges over many further k-points): 7 s on 16 vCPUs (Intel Xeon).", "Together these used 4.8 vCPU-minutes.", "Of these, the runs added for a study of the band edges with spin–orbit coupling (methods run: r²SCAN+SOC) used 1.9 vCPU-minutes.", "A calculation may also rest on runs that weren't added for it."]}}